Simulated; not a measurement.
{"formula": "SrWN3", "space_group": "P1", "property": "Seebeck coefficient against doping and temperature", "of": {"carriers": "holes"}, "method": {"name": "Boltzmann equation at a constant relaxation time, on HSE06's bands with spin–orbit coupling, as our own script fitted them to its levels and r²SCAN's", "program": "Our DFT code and BoltzTraP2 26.3.1", "known_error": "In our only tests with gaps over 1 eV in r²SCAN, on three oxides and TiCoSb, whose gaps reach 2.2 eV, it fell short of all 14 measured coefficients, typically by a third."}, "notes": ["BoltzTraP2 interpolated the bands from 659 k-points that symmetry leaves distinct, and misses further points near the edges by about 1 meV.", "Each mass is that of one parabolic band with as many holes and the same conductivity or Seebeck coefficient.", "While one sign of carrier conducts, the coefficient depends on how the relaxation time changes with energy, and not on its length. The second set of values has scattering in proportion to the density of states, which in doped crystals missed measurements by more, nearly always falling short, and sometimes had the wrong sign.", "The highest power factor is sought among the dopings of 10¹⁷ to 10²¹ per cm³ that give the coefficient the carriers' own sign, and leave the Fermi level within 0.5 eV of the gap.", "Doping only moves the Fermi level in the static crystal's bands, which is crude at 10²¹ per cm³. Phonon drag and polarons are left out, and whether the crystal can be so doped or so heated isn't calculated.", "The remaining notes are on the crystal's structure and ground state.", "The gap in r²SCAN is typically 20 to 30% too narrow, by our tests."], "caution": "Some of these results are doubtful; see the notes after them.", "structure": {"cell": {"a": 3.666, "b": 6.343, "c": 6.63, "alpha": 110.07, "beta": 96.37, "gamma": 91.06}, "sites": [["Sr", "1a", 0, 0, 0], ["Sr", "1a", 0.063, 0.531, 0.4702], ["W", "1a", 0.4754, 0.5088, 0.9824], ["W", "1a", 0.5509, 0.0313, 0.477], ["N", "1a", 0.068, 0.101, 0.4238], ["N", "1a", 0.5142, 0.3341, 0.1436], ["N", "1a", 0.5217, 0.8064, 0.1672], ["N", "1a", 0.5648, 0.8615, 0.6422], ["N", "1a", 0.6461, 0.3712, 0.6832], ["N", "1a", 0.9494, 0.4867, 0.8472]], "relaxed_in": "r²SCAN", "starting_structure": "a calculated one from the Materials Project"}, "values": {"net_doping_per_cm3": [1e+18, 1e+19, 1e+20, 1e+21], "seebeck_coefficient_microvolt_per_K": {"300 K": [675, 476, 281, 100], "600 K": [743, 545, 347, 152], "900 K": [774, 576, 378, 179]}, "seebeck_coefficient_with_scattering_by_density_of_states_microvolt_per_K": {"300 K": [609, 412, 224, 65], "600 K": [698, 499, 302, 112], "900 K": [742, 543, 345, 150]}, "seebeck_coefficient_by_axis_microvolt_per_K": {"best conducting": {"300 K": [679, 481, 285, 101], "600 K": [743, 544, 346, 150], "900 K": [771, 573, 374, 175]}, "second": {"300 K": [668, 470, 274, 94], "600 K": [736, 538, 340, 145], "900 K": [768, 570, 371, 172]}, "third": {"300 K": [707, 510, 321, 176], "600 K": [836, 637, 440, 246], "900 K": [854, 655, 456, 254]}}, "conductivity_over_relaxation_time_1e18_per_ohm_m_s": {"300 K": [0.017, 0.17, 1.7, 15], "600 K": [0.013, 0.13, 1.3, 11], "900 K": [0.0094, 0.094, 0.93, 8.2]}, "conductivity_over_relaxation_time_by_axis_1e18_per_ohm_m_s": {"best conducting": {"300 K": [0.027, 0.27, 2.7, 24], "600 K": [0.021, 0.21, 2.0, 18], "900 K": [0.015, 0.15, 1.5, 13]}, "second": {"300 K": [0.023, 0.23, 2.2, 18], "600 K": [0.016, 0.16, 1.6, 13], "900 K": [0.012, 0.12, 1.1, 9.9]}, "third": {"300 K": [0.00099, 0.0098, 0.097, 1.1], "600 K": [0.0013, 0.013, 0.13, 1.5], "900 K": [0.0015, 0.015, 0.15, 1.5]}}, "undoped_seebeck_coefficient_microvolt_per_K": {"900 K": -467}, "undoped_seebeck_coefficient_with_scattering_by_density_of_states_microvolt_per_K": {"900 K": -886}, "undoped_seebeck_coefficient_by_axis_microvolt_per_K": {"best conducting": {"900 K": -710}, "second": {"900 K": 83}, "third": {"900 K": 758}}, "undoped_conductivity_over_relaxation_time_1e18_per_ohm_m_s": {"900 K": 9.9e-05}, "undoped_conductivity_over_relaxation_time_by_axis_1e18_per_ohm_m_s": {"best conducting": {"900 K": 0.00021}, "second": {"900 K": 7.9e-05}, "third": {"900 K": 6e-06}}, "undoped_carriers_of_each_sign_per_cm3": {"900 K": 3100000000000000.0}, "fermi_level_below_the_valence_band_top_eV": {"300 K": [-0.14, -0.08, -0.01, 0.08], "600 K": [-0.33, -0.22, -0.09, 0.04], "900 K": [-0.56, -0.38, -0.2, 0.0]}, "conductivity_mass_in_electron_masses": {"300 K": [1.7, 1.7, 1.7, 1.9], "600 K": [2.2, 2.2, 2.2, 2.6], "900 K": [3.0, 3.0, 3.0, 3.4]}, "seebeck_mass_in_electron_masses": {"300 K": [4.1, 4.1, 4.1, 3.6], "600 K": [3.5, 3.5, 3.4, 3.1], "900 K": [2.9, 2.9, 2.9, 2.7]}, "highest_power_factor_over_relaxation_time_1e10_W_per_m_K2_s": {"300 K": 18, "600 K": 27, "900 K": 27}, "doping_at_that_power_factor_per_cm3": {"300 K": 4e+20, "600 K": 7e+20, "900 K": 8e+20}, "seebeck_coefficient_at_that_power_factor_microvolt_per_K": {"300 K": 166, "600 K": 184, "900 K": 195}, "gap_of_these_bands_eV": 1.92}, "ground_state": {"method": "r²SCAN", "program": "our DFT code", "energy_above_hull_meV_per_atom": 51, "magnetic_order": "none"}, "notes_on_the_results": {"notes": ["The bands are r²SCAN's, corrected by a fit to HSE06's own levels at 59 k-points. Near the edges the fit misses a point that is left out of it by about 3 meV, on average.", "The bands have a gap of 1.92 eV, against a gap of 1.28 eV in r²SCAN with spin–orbit coupling.", "Within 0.3 eV of their top, the valence bands have maxima at a point near k = (0.31, 0.08, 0.27) (2 valleys, in one spin–orbit branch), at a point near k = (0.3, 0.02, 0.3) (2 valleys, in one spin–orbit branch, 0.03 eV lower), at a point near k = (0.03, 0.05, 0.25) (2 valleys, in one spin–orbit branch, 0.16 eV lower) and at the zone-boundary point k = (0, 0, 0.5) (one valley, in one spin–orbit branch, 0.19 eV lower). Here k is in the reciprocal axes of the conventional cell. Valleys with a barrier of under 15 meV between them count as one. Where the coupling parts the spins, a valley that is named for a point may lie beside it.", "The undoped values hang on the gap, and the coefficient above all on the assumption that electrons and holes have the same relaxation time. At 900 K they hold only for a perfect crystal, since a real one's defects can outnumber so few carriers. At 900 K the coefficient can be tens of μV/K off, since the sums count no state over 18 kT from the Fermi level. At 300 and 600 K the gap is too wide for the sums to give them.", "The values without an axis are for grains of all orientations side by side. In so low a symmetry the axes are the conductivity's principal ones, which are found anew at each doping and temperature. It can conduct under 5% as well along the third as it does at best, so the coefficient there is of little use.", "The remaining notes are on the crystal's structure and ground state.", "An estimate puts this formula's other structure higher. It rests on a stored DFT result in VASP's r²SCAN+rVV10, shifted by a fit to the scale of our DFT code's r²SCAN. Only the shift depends on a structure that a learned potential relaxed."]}, "run_times": {"this_property": ["Our DFT code, r²SCAN+SOC single point with band energies, 8 runs (10 atoms, 60 k-points): from 8 s (bands at 22 k-points) to 28 s (bands at 154 k-points) on 16 vCPUs (AMD EPYC), summing to 2.4 min.", "Gaussian-process model of a hybrid's correction to the bands, 3 runs: 2 s each on 4 vCPUs (AMD EPYC), summing to 6 s.", "Our DFT code, HSE06+SOC single point with band energies, 2 runs (10 atoms, 40 k-points, light settings): 83 s (bands at 21 k-points) and 2.9 min (bands at 16 k-points) on 16 vCPUs.", "BoltzTraP2, band interpolation and Boltzmann transport (10 atoms, 10 bands, 659 irreducible k-points): 8 s on 4 vCPUs (AMD EPYC).", "BoltzTraP2, band interpolation and search for valleys (10 atoms, 10 bands, 659 irreducible k-points): 6 s on 4 vCPUs (AMD EPYC).", "Together these used 1.8 vCPU-hours."]}}